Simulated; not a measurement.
{"formula": "CsRb2OsCl8", "space_group": "P2/m", "property": "relaxed structure and formation energy", "method": {"name": "r²SCAN+rVV10", "program": "dft"}, "notes": ["The values with spin–orbit coupling rest on a further run, with no atom moved and the spins started along c. All the others leave it out.", "The hull is built from a list of measured and predicted phases of these elements, in the same method. Most of those were relaxed by a learned potential and then loosely by DFT, which in a few left the potential's cell as it was.", "In our tests the cohesive energies of 22 transition metals missed by 0.4 eV per atom on average, and a compound carries its elements' errors in proportion.", "A label such as Cl1 counts that element's sites, in the structure's order.", "The formation energy is relative to bcc Cs, bcc Rb, hcp Os and Cl₂ molecules.", "Our list of phases has no other structure of this formula, so none was compared.", "Without a U, r²SCAN+rVV10 can turn an insulating oxide or halide with moments into a metal.", "The magnetic orders were compared without spin–orbit coupling, which is strong on Os, and can change which is lowest.", "r²SCAN+rVV10 can give a metal moments that are too large, or that the real one lacks, and can choose the wrong order."], "caution": "Some of these results are doubtful; see the notes after them.", "structure": {"cell": {"a": 5.811, "b": 9.918, "c": 7.185, "beta": 109.48}, "sites": [["Cs", "1a", 0, 0, 0], ["Rb", "2l", 0.5, 0.2389, 0.5], ["Os", "1b", 0, 0.5, 0], ["Cl", "2m", 0.3667, 0, 0.7203], ["Cl", "2n", 0.4036, 0.5, 0.1973], ["Cl", "4o", 0.0787, 0.3336, 0.8027]], "relaxed_in": "r²SCAN+rVV10", "before_relaxation": {"source": "a calculated one from the Alexandria database", "space_group": "P2/m", "cell": {"a": 6.045, "b": 10.212, "c": 7.45, "beta": 106.96}, "sites": [["Cs", "1a", 0, 0, 0], ["Rb", "2l", 0.5, 0.2425, 0.5], ["Os", "1b", 0, 0.5, 0], ["Cl", "2m", 0.4074, 0, 0.7316], ["Cl", "2n", 0.3831, 0.5, 0.1845], ["Cl", "4o", 0.0797, 0.3377, 0.8075]]}}, "values": {"formation_energy_eV_per_atom": -1.459, "energy_above_hull_meV_per_atom": 100, "cohesive_energy_eV_per_atom": 3.25, "band_gap_eV": 0.0, "states_at_fermi_level_per_eV_per_atom": 0.51, "unenhanced_sommerfeld_coefficient_mJ_per_K2_per_mol_of_atoms": 1.2, "density_g_per_cm3": 3.31, "volume_Å3_per_atom": 32.53, "magnetic_order": "antiferromagnetic", "kind_of_order_is_decided_in_this_method": true, "net_moment_μB_per_formula_unit": 0.0, "formation_energy_with_spin_orbit_eV_per_atom": -1.461, "band_gap_with_spin_orbit_eV": 0.0, "states_at_fermi_level_with_spin_orbit_per_eV_per_atom": 0.65, "dimensions_of_bonding": 3, "is_polar": false, "nearest_neighbours_Å": {"Os–Cl": 2.3, "Rb–Cl": 3.09, "Cs–Cl": 3.38}, "neighbours": {"Cs": "8 Cl (2 at 3.38, 2 at 3.56 and 4 at 3.69 Å)", "Rb": "8 Cl (6 at 3.09 to 3.47 and 2 at 3.89 Å)", "Os": "6 Cl (2 at 2.30 and 4 at 2.32 Å) [OsCl₆ octahedron]", "Cl1": "2 Rb at 3.09 Å and 2 Cs at 3.38 and 3.56 Å", "Cl2": "1 Os at 2.30 Å and 2 Rb at 3.31 Å", "Cl3": "1 Os at 2.32 Å, 2 Rb at 3.47 and 3.89 Å and 1 Cs at 3.69 Å"}, "lowest_mixture_of_other_formulas": [{"formula": "CsOsCl6", "space_group": "C2/c", "share_of_atoms": 0.667, "formation_energy_eV_per_atom": -1.198, "structure_is_from": "OQMD"}, {"formula": "RbCl", "space_group": "Pm-3m", "share_of_atoms": 0.333, "formation_energy_eV_per_atom": -2.282, "structure_is_from": "the Materials Project"}], "energy_above_that_mixture_meV_per_atom": 100}, "notes_on_the_results": {"notes": ["DFT reaches this structure both by itself and after a learned potential has taken the relaxation's first steps. No distortion of lower symmetry was looked for, except any that an order of spins or orbitals brings, so the crystal may be unstable against one.", "The states at the Fermi level are averaged over about 0.1 eV. Its bands overlap so little that this average may be what gives it most of them, so they and the Sommerfeld coefficient are only rough.", "The RbCl in the mixture lies 5 meV per atom below its usual form, which is in space group Fm-3m (COD 9009736).", "Any gap is under 0.05 eV, as the valence and conduction bands touch or nearly do. They are at most 0.03 eV apart."], "on_the_method": {"known_error": "On compounds with a large volume per atom in our tests, it missed measured formation enthalpies by 0.06 eV per atom and volumes by 1.7% on average. Its competing phases and elements may have used any of our builds. Put on one zero, their energies agreed within 0.13 meV per atom in nine of ten, but about one magnetic run in fifty ended in another state."}}, "run_times": {"relaxation_and_ground_state": ["The learned potential PET-MAD, first guess at the structure, which DFT may not use (12 atoms): 12 s on 4 vCPUs (AMD EPYC).", "r²SCAN+rVV10 single point, 3 runs (12 atoms): from 13 s (48 k-points, light settings) to 30 s (24 k-points, spin-polarised) on 4 vCPUs (Intel Xeon), summing to 71 s.", "r²SCAN+rVV10 single point, 15 runs (spin-polarised): from 7 s (12 atoms, 60 k-points, light settings) to 47 s (24 atoms, 126 k-points) on 16 vCPUs, summing to 4.7 min.", "r²SCAN+rVV10 relaxation, 3 runs (12 atoms, spin-polarised): from 9 s (40 k-points, 2 steps) to 42 s (108 k-points, 7 steps) on 16 vCPUs (Intel Xeon), summing to 77 s.", "r²SCAN+rVV10 single point with band energies (24 atoms, 126 k-points, bands at 121 k-points, spin-polarised): 52 s on 16 vCPUs (AMD EPYC).", "r²SCAN+rVV10 single point with density of states (24 atoms, 36 k-points, 288-point k-mesh for the density of states, spin-polarised): 93 s on 16 vCPUs (Intel Xeon).", "r²SCAN+rVV10+SOC single point with density of states (24 atoms, 36 k-points, 288-point k-mesh for the density of states): 39 min on 16 vCPUs (Intel Xeon).", "Together these used 13 vCPU-hours."]}}